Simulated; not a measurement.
{"formula": "KLiVCl6", "space_group": "C2", "property": "band gap", "method": {"name": "HSE06, without phonons or spin–orbit coupling", "program": "dft", "known_error": "In our tests on 44 magnetic insulators of 3d metals, HSE06 missed the measured gap, mostly an edge of absorption, by 0.7 eV on average, and was usually too wide."}, "notes": ["The least direct gap is taken within one spin.", "HSE06's band edges were sought on its k-mesh, at points where the ground state's bands lie at or near their edges, and where its own levels pointed to a narrower gap. So a place that symmetry doesn't fix is usually taken from those bands, and is only rough.", "HSE06 can hold up moments and open a false gap in a compound that is really a metal, as many with one d electron or a mixed valence are.", "Coordinates of k are in the reciprocal axes of the conventional cell.", "The remaining notes are on the crystal's structure and ground state.", "r²SCAN+U+rVV10 can choose the wrong magnetic order, or give one to a crystal that really has none.", "A U can give moments to a compound with one d electron that really has none, as it does the metal SrVO₃, and VO₂, whose ions really pair.", "With a U, an order of the d orbitals can distort a crystal far more than it really does."], "caution": "The crystal's structure or ground state is in some doubt; see the notes after the results.", "structure": {"cell": {"a": 6.356, "b": 10.866, "c": 6.682, "beta": 90.37}, "sites": [["K", "2a", 0, 0, 0], ["Li", "2b", 0, 0.6739, 0.5], ["V", "2b", 0, 0.3341, 0.5], ["Cl", "4c", 0.1333, 0.4909, 0.6977], ["Cl", "4c", 0.168, 0.1908, 0.6994], ["Cl", "4c", 0.2057, 0.8204, 0.7066]], "relaxed_in": "r²SCAN+U+rVV10 (U = 1 eV on V)", "starting_structure": "a calculated one from the Alexandria database"}, "values": {"band_gap_eV": 2.39, "gap_type": "indirect, but nearly direct", "valence_top_at": "near k = (0.49, 0, 0.43)", "conduction_bottom_at": "zone-boundary point k = (0.5, 0.5, −0.5)", "least_direct_gap_eV": 2.4, "least_direct_gap_at": "zone-boundary point k = (0.5, 0.5, −0.5)", "sizes_of_the_largest_moments_within_atomic_spheres_μB": {"V": 0.95}}, "ground_state": {"method": "r²SCAN+U+rVV10", "program": "dft", "energy_above_hull_meV_per_atom": 38, "band_gap_eV": 1.03, "magnetic_order": "ferromagnetic", "kind_of_order_is_decided_in_this_method": false}, "notes_on_the_results": {"notes": ["At their nearest, the two edges' k-points lie 0.30 Å⁻¹ apart.", "Both edges belong to the majority spin.", "The remaining notes are on the crystal's structure and ground state.", "The crystal's relaxation began in space group P312 with 9 atoms in the primitive cell, and didn't keep that symmetry.", "The magnetic order is undecided, since the lowest states are too close to rank with confidence.", "The gap depends on the order: in r²SCAN+U+rVV10 and on the same k-points, another state, with opposed spins and no net moment, has a gap that is 0.14 eV wider."]}, "run_times": {"this_property": ["HSE06 single point with band energies (9 atoms, 32 k-points, bands at 3 k-points, spin-polarised): 31 s on 16 vCPUs (Intel Xeon)."]}}